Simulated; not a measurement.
{"formula": "YZnNpO6", "space_group": "P-31c", "property": "band gap", "method": {"name": "HSE06, without phonons or spin–orbit coupling, but for the values that name the coupling", "program": "dft", "known_error": "In our three tests on gaps that end in an empty f level, HSE06 without spin–orbit coupling lay 0 to 1.1 eV above the measured optical gap."}, "notes": ["HSE06's band edges were sought on its k-mesh, at points where the ground state's bands lie at or near their edges, and where its own levels pointed to a narrower gap. So a place that symmetry doesn't fix is usually taken from those bands, and is only rough.", "The change that spin–orbit coupling makes to the gap is from HSE06 made self-consistent with it.", "Coordinates of k are in the reciprocal axes of the conventional cell."], "values": {"band_gap_eV": 2.85, "gap_type": "indirect, but nearly direct", "valence_top_at": "near k = (0.33, 0.33, 0.15)", "conduction_bottom_at": "Γ", "least_direct_gap_eV": 2.87, "least_direct_gap_at": "near k = (0.33, 0.33, 0.15)", "band_gap_with_spin_orbit_eV": 2.56, "least_direct_gap_with_spin_orbit_eV": 2.59}, "structure": {"cell": {"a": 5.301, "c": 9.853}, "sites": [["Y", "2b", 0, 0, 0], ["Zn", "2c", "1/3", "2/3", 0.25], ["Np", "2d", "2/3", "1/3", 0.25], ["O", "12i", 0.0128, 0.355, 0.6365]], "relaxed_in": "r²SCAN", "starting_structure": "a calculated one from the Alexandria database"}, "ground_state": {"method": "r²SCAN", "program": "dft", "energy_above_hull_meV_per_atom": 68, "band_gap_eV": 1.1, "band_gap_with_spin_orbit_eV": 0.9, "magnetic_order": "none"}, "run_times": {"this_property": ["HSE06 single point with band energies, 2 runs (18 atoms): 49 s (32 k-points, bands at 2 k-points) and 1.8 min (75 k-points, bands at 6 k-points) on 16 vCPUs (Intel Xeon).", "HSE06+SOC single point with band energies (18 atoms, 32 k-points, bands at 2 k-points): 6.7 min on 32 vCPUs (Intel Xeon).", "Together these used 4.3 vCPU-hours."]}}